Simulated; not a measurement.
{"formula": "CaCu4Al8", "space_group": "I4/mmm", "property": "orbital make-up of the electronic states", "method": {"name": "r²SCAN, with Löwdin's projections of the states", "program": "our DFT code", "known_error": "In our tests on 61 crystals, our DFT code and VASP agreed within 0.05 eV on a centre and 1 point on a share nine times in ten, but another choice of orbitals often changes a share by 10 to 60% of itself, and typically moves a centre by 0.1 eV, or by 0.3 for an early metal's d and 0.7 for a metal's p."}, "notes": ["Our DFT code projects the states on free atoms' orbitals, made orthogonal by Löwdin's method, and our own script averages over energy, so counts and shares are approximate.", "A shell's centre is the mean energy of the middle 80% of its filled states, over all its element's atoms, and its marks are the means around their 10% and 90% points. Its count includes its share of the bonds, so a formally empty shell has one too.", "Energies are from the Fermi level, and states are counted down to −12 eV, or −17 for Al 3p. A shell may have gaps between its marks, so its centre is a mean and needn't be a level. Weight in a distant band can pull a mark far out, and the centre too.", "Densities of states are of both spins, and are converged to about 5%, except beside narrow peaks and in dips. Those at the Fermi level are averaged over about 0.1 eV, so beside a steep edge they take in its tail.", "The rest of the states lies in shells that aren't named, such as most elements' outer s, or in no orbital, as between the atoms. Most metals' empty p shells aren't projected on, so their neighbours' counts and shares take in part of that weight.", "The empty d shell of Ca is projected on for the shares, and not for the counts.", "The d shell of Ca is wide enough to take in part of the neighbours' states, so its weight at the Fermi level can be too high."], "structure": {"cell": {"a": 8.769, "c": 5.106}, "sites": [["Ca", "2a", 0, 0, 0], ["Cu", "8f", 0.25, 0.25, 0.25], ["Al", "8i", 0.348, 0, 0], ["Al", "8j", 0.2789, 0.5, 0]], "relaxed_in": "r²SCAN", "starting_structure": "a calculated one from the Materials Project"}, "values": {"filled_shells": {"Cu 3d": {"electrons_per_atom": 9.7, "centre_eV": -4.29, "lower_mark_eV": -5.4, "upper_mark_eV": -3.2}, "Al 3p": {"electrons_per_atom": 2.4, "centre_eV": -4.21, "lower_mark_eV": -8.5, "upper_mark_eV": -1.1}}, "states_at_the_fermi_level_per_eV_per_atom": 0.2, "mean_states_per_eV_per_atom_in_ranges_from_the_fermi_level": {"−1.5 to 0 eV": 0.25, "−0.3 to 0 eV": 0.21, "0 to 0.3 eV": 0.21, "0 to 1.5 eV": 0.35}, "shares_at_the_fermi_level_percent": {"Al 3p": 49, "Ca 3d": 10, "Cu 3d": 9, "the rest": 33}, "states_at_the_fermi_level_per_eV_per_atom_of_its_element": {"Ca 3d": 0.25, "Cu 3d": 0.057, "Al 3p": 0.16}}, "ground_state": {"method": "r²SCAN", "program": "our DFT code", "energy_above_hull_meV_per_atom": 0, "magnetic_order": "none"}, "notes_on_the_results": {"notes": ["Within 1.5 eV of the Fermi level the density of states, per eV and atom and averaged over about 0.1 eV, is highest (0.50) at +1.40 eV. Within 1.5 eV of the Fermi level it is lowest (0.20) at the Fermi level."]}, "run_times": {"this_property": ["Our DFT code, r²SCAN single point with density of states, 2 runs (13 atoms, 8×8×8 k-mesh, 15×15×15 k-mesh for the density of states): 16 to 27 s each on 16 vCPUs (AMD EPYC).", "Of these, the runs added for the analysis of the shells used 7.2 vCPU-minutes.", "Of these, the runs added for the analysis of the Fermi level used 4.3 vCPU-minutes."]}}